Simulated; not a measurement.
{"material": "amorphous SiO₂/largely crystalline HfO₂ with an oxide layer of 50% Sn and 50% Ti, at 10.9×10¹⁴ cations/cm²", "family": "thinner and thicker dipole layers between amorphous silica and largely crystalline hafnia", "design": {"dopant": "Ti", "codopant": "Sn", "share": 50, "cations": 12}, "added_cations_1e14_per_cm2": {"Sn": 5.44, "Ti": 5.44}, "method": "Learned potentials made this structure. NEP89 quenched the two films, and PET-MAD relaxed them, and then, with every mass set to 25 u, melted the middle of the stack at 5000 K, held it at 3200 K for 4.5 ps, cooled it to 1400 K in 9 ps and then to 100 K, and relaxed it. r²SCAN at 500 eV (PAW, Γ point, dipole correction) then relaxed it for up to 12 steps, towards 0.12 eV/Å. Atoms tagged 0 stayed where the potentials put them, and those tagged 2 moved as one body. The undoped stacks' and crystalline oxides' values were calculated beforehand in the DFT code, with the same PAW files. A threshold shift is the vacuum step of a blank, which is the same stack with a layer of HfO₂, less this stack's. The blank's layer has as many cations as this one. What HSE06 adds to the blank is taken from a blank with eight. No cell was tested for whether bonds still join the silica to the hafnia.", "check_against_measurements": "At this dose the method failed its check. With La, Al and Y, mean shifts from the blank were 0.37 V off, where predicting no shift gives 0.29, though the three came out in the measured order. From the stack with no layer, which wasn't the check's zero, they were 0.20 V off. The measured values were interpolated or scaled from other doses, and the other elements and quantities are unchecked at this one. No measured shift was compared for Sn. Measured with Ti alone, in other stacks: about +0.25 V for 1 nm of its oxide (Maeng et al., Applied Physics Letters 96, 082905, 2010).", "limits": "There is no silicon channel, gate metal or fixed charge, and the layer was put at the interface by hand. The potentials have no explicit long-range electrostatics. PET-MAD's energies favour large dipoles more than r²SCAN's do, so it probably exaggerates differences between layers. The slab's free faces can set its gap. The melt's height is fixed by an assumed volume for each oxide, which the added thickness mostly repeats.", "note": "This is one small glass. Its step scatters from glass to glass by 0.6 to 1.2 V, depending on the layer, so only the mean of many is a prediction. A state's shares are as the DFT code divides it among the atoms, and another division would give other shares.", "zero_of_the_shifts": "The blank only adds HfO₂ to HfO₂, which should shift nothing, yet its vacuum step lies 0.41 ± 0.05 V from that of the stack with no layer, for an unknown cause. So the zero of these shifts is unsure by about that much, and those from the blank were mostly more negative than the measured ones. This layer's mean shift is negative from the blank and positive from the stack with no layer, so the calculation doesn't show which way it moves a threshold.", "threshold_shift_of_all_cells_V": {"mean": -0.137, "standard_error": 0.065, "cells": 120, "mean_from_the_stack_with_no_layer": 0.294}, "r2SCAN": {"vacuum_step_hafnia_less_silica_eV": -2.145, "slab_gap_eV": 2.565, "highest_filled_state_shares": {"O": 0.96, "Si": 0.02, "Hf": 0.0, "Ti": 0.01, "Sn": 0.01}, "lowest_empty_state_shares": {"O": 0.43, "Si": 0.01, "Hf": 0.04, "Ti": 0.25, "Sn": 0.27}, "threshold_shift_V": -0.106, "largest_force_left_eV_per_angstrom": 0.155, "dopants": {"Sn": {"effective_coordination_number": 4.84, "oxygen_bond_angstrom": 2.014, "share_of_its_oxygens_on_Si": 0.5, "share_of_its_oxygens_on_Hf": 0.31}, "Ti": {"effective_coordination_number": 4.54, "oxygen_bond_angstrom": 1.882, "share_of_its_oxygens_on_Si": 0.18, "share_of_its_oxygens_on_Hf": 0.55}}, "Si_O_Si_bridges": 39, "oxygens_on_one_Si": 18, "O_O_bonds": 0}, "structure_from_the_learned_potentials": {"cell_angstrom": [10.5, 10.5, 30.0], "elements": "O O O O O Si Si Si Si O Si Si O O O O O O O O Si Si O O Si Si O O O O Si O O Si Si O O Si O O Si Si Si Si O Si O O O O O O Si Si O O O Si O O O O O Si O O O O O Si O O Hf O Hf Hf Hf Hf O O O O O O O O O O O Hf O O O O O O O O O O O O O O Hf Hf Hf O O O O O Hf Hf Hf O O O O O Hf Hf Hf Hf Hf Hf O Hf O Hf Hf O O O O O Hf Hf O O Hf O O O O O O O O O O O Ti Ti O O O Sn O Ti O O O Sn Ti O Ti Sn O O Sn O Sn O O Ti O O Sn O", "tags": "011010011110010011100101011000111100001111111011100001110000000000111001221111211121211221222121121212211212212121211212122122221122111121222112111111111111111111111111111111111111", "positions_angstrom": [[1.5, 6.109, 8.405], [8.393, 9.27, 10.882], [3.846, 6.527, 9.708], [9.453, 1.032, 5.078], [9.069, 4.608, 18.925], [4.208, 8.184, 6.083], [9.647, 2.476, 5.873], [5.951, 2.298, 14.54], [9.85, 5.885, 13.585], [6.592, 9.305, 12.851], [7.864, 4.975, 9.272], [3.072, 6.487, 8.272], [7.533, 4.379, 7.774], [5.811, 3.676, 13.7], [8.498, 3.562, 5.459], [2.8, 2.696, 7.397], [2.028, 1.296, 9.576], [2.892, 1.253, 11.949], [4.29, 5.813, 13.746], [9.347, 2.106, 7.436], [7.524, 4.675, 6.188], [1.507, 1.218, 11.107], [7.769, 8.031, 7.517], [4.738, 4.743, 11.465], [6.704, 9.218, 7.547], [0.036, 6.78, 8.761], [2.908, 9.767, 16.695], [3.265, 4.152, 5.313], [8.193, 6.123, 5.803], [9.105, 8.671, 5.277], [4.492, 4.398, 13.047], [5.911, 10.03, 17.46], [9.167, 0.778, 9.565], [8.099, 0.352, 10.747], [9.963, 10.041, 5.589], [0.976, 9.902, 5.07], [5.645, 8.907, 6.362], [2.952, 1.328, 8.262], [6.601, 0.743, 10.226], [10.368, 6.821, 12.347], [5.133, 6.093, 10.613], [5.175, 8.836, 12.212], [8.724, 2.128, 15.504], [3.304, 1.682, 13.444], [8.683, 3.602, 16.142], [2.338, 2.895, 5.84], [8.47, 1.334, 11.973], [0.67, 10.412, 11.644], [4.141, 8.965, 13.448], [3.351, 7.867, 7.436], [0.69, 3.065, 5.708], [9.98, 10.101, 7.212], [4.397, 5.188, 5.951], [5.316, 10.418, 9.686], [5.852, 9.11, 8.904], [6.526, 5.792, 9.779], [5.934, 4.643, 5.748], [2.359, 10.478, 5.685], [3.961, 5.355, 7.519], [3.424, 9.337, 5.263], [2.252, 0.192, 7.317], [2.692, 1.472, 5.09], [4.458, 0.77, 8.525], [8.807, 7.499, 6.41], [10.143, 7.243, 7.273], [4.354, 6.725, 5.336], [0.309, 7.979, 9.784], [9.285, 5.824, 9.248], [8.119, 3.733, 10.258], [9.003, 0.622, 7.993], [7.481, 0.161, 7.563], [0.459, 5.615, 14.745], [3.92, 5.092, 24.501], [5.07, 3.342, 24.926], [8.044, 8.586, 20.756], [7.722, 4.977, 17.339], [0.373, 7.012, 19.407], [0.294, 0.008, 19.652], [10.32, 3.351, 24.93], [1.511, 10.277, 21.288], [6.123, 4.934, 16.283], [3.174, 7.533, 15.657], [2.628, 3.349, 24.877], [1.533, 3.316, 21.27], [5.39, 5.093, 23.112], [9.304, 3.401, 21.092], [9.194, 6.907, 20.495], [5.389, 8.594, 23.11], [10.316, 10.35, 24.925], [3.0, 7.96, 17.658], [7.874, 10.349, 24.875], [7.916, 8.598, 22.918], [5.391, 1.596, 23.107], [5.676, 2.211, 16.161], [2.625, 10.346, 24.873], [8.0, 6.92, 17.31], [8.323, 1.108, 16.81], [2.669, 1.601, 22.918], [3.981, 3.614, 20.587], [2.667, 8.6, 22.913], [1.1, 5.184, 19.617], [5.067, 10.345, 24.922], [5.064, 6.843, 24.925], [9.387, 9.353, 13.364], [5.354, 6.84, 19.612], [1.255, 10.351, 23.4], [3.137, 1.841, 20.769], [7.918, 5.097, 22.92], [10.316, 6.847, 24.926], [9.548, 9.028, 18.643], [7.873, 6.851, 24.876], [4.094, 6.892, 21.265], [6.508, 3.345, 23.4], [8.094, 1.666, 20.82], [1.258, 3.351, 23.402], [1.521, 8.93, 13.733], [6.767, 6.822, 21.28], [7.92, 1.6, 22.919], [6.722, 8.452, 19.237], [7.877, 3.348, 24.877], [2.821, 5.208, 20.755], [3.918, 8.594, 24.498], [9.168, 8.598, 24.503], [7.956, 4.955, 20.703], [6.504, 6.845, 23.401], [9.171, 5.097, 24.504], [2.624, 6.85, 24.869], [3.923, 1.595, 24.501], [1.457, 7.066, 21.223], [0.204, 3.339, 19.522], [6.506, 10.346, 23.4], [0.139, 8.6, 23.113], [0.1, 9.372, 15.684], [6.825, 3.313, 21.284], [3.26, 4.857, 16.314], [6.574, 5.248, 19.149], [9.172, 1.6, 24.504], [2.921, 8.664, 20.906], [0.141, 1.604, 23.114], [2.669, 5.095, 22.916], [1.253, 6.849, 23.397], [10.038, 1.444, 14.842], [6.692, 10.315, 21.224], [0.139, 5.099, 23.111], [4.22, 8.773, 19.304], [3.28, 3.327, 13.388], [4.611, 9.811, 11.013], [7.512, 1.882, 14.433], [4.846, 1.295, 13.859], [9.562, 1.616, 19.39], [1.144, 6.844, 17.471], [0.483, 0.422, 17.579], [5.331, 10.348, 19.718], [0.304, 10.29, 14.152], [8.013, 9.208, 15.979], [2.326, 0.798, 14.446], [5.389, 7.345, 11.611], [1.35, 5.102, 16.412], [9.243, 10.225, 20.99], [2.945, 9.188, 14.751], [5.066, 7.267, 17.479], [0.832, 3.522, 17.477], [6.844, 1.343, 19.207], [7.721, 8.376, 14.158], [6.736, 8.205, 17.053], [4.312, 1.18, 19.052], [9.546, 9.966, 17.001], [10.165, 8.624, 11.529], [4.097, 10.428, 21.163], [9.384, 4.426, 13.02], [9.293, 3.075, 11.658], [8.526, 6.596, 14.224], [2.352, 1.429, 17.147], [6.126, 7.688, 15.31], [3.408, 6.251, 19.03], [6.502, 1.172, 17.426], [0.649, 2.564, 11.378], [1.687, 1.658, 19.368], [4.698, 6.104, 15.644], [1.624, 8.702, 19.224]]}, "structure_after_r2SCAN": {"cell_angstrom": [10.5, 10.5, 30.0], "elements": "O O O O O Si Si Si Si O Si Si O O O O O O O O Si Si O O Si Si O O O O Si O O Si Si O O Si O O Si Si Si Si O Si O O O O O O Si Si O O O Si O O O O O Si O O O O O Si O O Hf O Hf Hf Hf Hf O O O O O O O O O O O Hf O O O O O O O O O O O O O O Hf Hf Hf O O O O O Hf Hf Hf O O O O O Hf Hf Hf Hf Hf Hf O Hf O Hf Hf O O O O O Hf Hf O O Hf O O O O O O O O O O O Ti Ti O O O Sn O Ti O O O Sn Ti O Ti Sn O O Sn O Sn O O Ti O O Sn O", "tags": "011010011110010011100101011000111100001111111011100001110000000000111001221111211121211221222121121212211212212121211212122122221122111121222112111111111111111111111111111111111111", "positions_angstrom": [[1.5, 6.109, 8.405], [8.316, 9.281, 10.792], [3.847, 6.64, 9.688], [9.453, 1.032, 5.078], [9.208, 5.21, 18.776], [4.208, 8.184, 6.083], [9.647, 2.476, 5.873], [5.931, 2.673, 14.403], [9.772, 5.957, 13.495], [6.558, 9.479, 12.772], [7.844, 5.025, 9.248], [3.072, 6.487, 8.272], [7.533, 4.379, 7.774], [5.749, 4.084, 13.666], [8.498, 3.562, 5.459], [2.8, 2.696, 7.397], [2.17, 1.311, 9.695], [2.579, 1.316, 12.341], [4.137, 6.132, 13.628], [9.347, 2.106, 7.436], [7.524, 4.675, 6.188], [1.453, 1.26, 11.151], [7.769, 8.031, 7.517], [4.748, 4.922, 11.389], [6.704, 9.218, 7.547], [0.042, 6.765, 8.738], [2.751, 10.033, 16.711], [3.265, 4.152, 5.313], [8.193, 6.123, 5.803], [9.105, 8.671, 5.277], [4.421, 4.716, 12.954], [5.675, 10.345, 17.274], [9.153, 0.813, 9.568], [8.066, 0.382, 10.726], [9.963, 10.041, 5.589], [0.976, 9.902, 5.07], [5.645, 8.907, 6.362], [2.952, 1.328, 8.262], [6.578, 0.794, 10.226], [10.306, 6.907, 12.287], [5.167, 6.261, 10.543], [5.133, 8.991, 12.166], [8.693, 2.448, 15.432], [3.289, 2.049, 13.582], [8.809, 3.888, 16.144], [2.338, 2.895, 5.84], [8.467, 1.335, 11.984], [0.566, 10.44, 11.581], [4.128, 9.176, 13.433], [3.351, 7.867, 7.436], [0.69, 3.065, 5.708], [9.98, 10.101, 7.212], [4.397, 5.188, 5.951], [5.312, 10.455, 9.66], [5.87, 9.128, 8.925], [6.556, 5.938, 9.729], [5.934, 4.643, 5.748], [2.359, 10.478, 5.685], [3.961, 5.355, 7.519], [3.424, 9.337, 5.263], [2.252, 0.192, 7.317], [2.692, 1.472, 5.09], [4.458, 0.77, 8.525], [8.807, 7.499, 6.41], [10.143, 7.243, 7.273], [4.354, 6.725, 5.336], [0.34, 8.001, 9.716], [9.295, 5.823, 9.26], [8.012, 3.792, 10.277], [9.003, 0.622, 7.993], [7.481, 0.161, 7.563], [0.426, 5.699, 14.62], [3.682, 5.389, 24.302], [4.832, 3.638, 24.726], [7.836, 8.921, 20.584], [7.719, 5.377, 17.16], [0.135, 6.986, 19.208], [0.016, 0.248, 19.461], [10.082, 3.648, 24.73], [1.291, 10.536, 21.057], [6.165, 5.256, 16.105], [3.052, 7.831, 15.546], [2.39, 3.646, 24.677], [1.289, 3.537, 21.099], [5.152, 5.39, 22.912], [9.102, 3.724, 20.862], [9.019, 7.27, 20.38], [5.151, 8.891, 22.91], [10.078, 10.647, 24.725], [2.772, 8.09, 17.547], [7.636, 10.645, 24.676], [7.678, 8.895, 22.718], [5.153, 1.893, 22.908], [5.559, 2.553, 16.005], [2.387, 10.643, 24.673], [7.909, 7.322, 17.16], [8.155, 1.436, 16.686], [2.431, 1.898, 22.718], [3.783, 3.804, 20.446], [2.429, 8.897, 22.713], [1.136, 5.28, 19.331], [4.829, 10.642, 24.723], [4.826, 7.14, 24.725], [9.289, 9.333, 13.231], [5.208, 7.134, 19.43], [1.017, 10.648, 23.2], [2.852, 2.098, 20.606], [7.68, 5.394, 22.721], [10.078, 7.144, 24.726], [9.178, 9.449, 18.43], [7.635, 7.148, 24.676], [3.909, 7.18, 21.07], [6.27, 3.642, 23.201], [7.797, 1.968, 20.616], [1.02, 3.648, 23.202], [1.576, 9.572, 13.801], [6.568, 7.117, 21.076], [7.682, 1.897, 22.72], [6.477, 8.801, 19.06], [7.639, 3.645, 24.677], [2.72, 5.468, 20.599], [3.68, 8.891, 24.299], [8.93, 8.895, 24.304], [7.804, 5.321, 20.562], [6.266, 7.142, 23.201], [8.933, 5.394, 24.305], [2.386, 7.147, 24.669], [3.685, 1.891, 24.301], [1.257, 7.209, 21.002], [0.02, 3.569, 19.439], [6.268, 10.643, 23.2], [-0.099, 8.897, 22.914], [-0.175, 9.444, 15.551], [6.64, 3.65, 21.068], [3.318, 5.113, 16.225], [6.557, 5.579, 18.938], [8.934, 1.897, 24.305], [2.632, 8.887, 20.694], [-0.097, 1.9, 22.914], [2.431, 5.392, 22.716], [1.015, 7.146, 23.197], [9.93, 1.581, 14.8], [6.445, 10.628, 20.975], [-0.099, 5.396, 22.912], [3.969, 9.021, 19.126], [3.217, 3.649, 13.305], [4.525, 9.934, 10.98], [7.507, 2.342, 14.324], [4.885, 1.652, 13.669], [9.291, 1.911, 19.194], [1.002, 6.885, 17.272], [0.354, 0.658, 17.384], [5.058, 10.626, 19.435], [-0.0, 10.417, 14.012], [7.759, 9.57, 15.763], [2.632, 1.459, 14.998], [5.392, 7.497, 11.58], [1.4, 5.166, 16.205], [9.013, 10.548, 20.835], [3.021, 9.527, 14.79], [4.95, 7.548, 17.321], [1.182, 3.374, 17.104], [6.437, 1.689, 19.027], [7.624, 8.454, 14.05], [6.581, 8.557, 16.927], [3.812, 1.417, 18.574], [9.334, 10.25, 16.776], [10.093, 8.654, 11.372], [3.874, 10.765, 20.855], [9.319, 4.478, 12.972], [9.222, 3.109, 11.611], [8.452, 6.676, 14.174], [2.21, 1.512, 17.119], [6.007, 7.93, 15.179], [3.305, 6.486, 18.836], [6.344, 1.476, 17.225], [0.568, 2.612, 11.288], [1.402, 1.902, 19.193], [4.664, 6.379, 15.498], [1.311, 8.821, 19.019]]}, "run_times": ["melt and quench of 2 cells with the learned potential PET-MAD, 64 runs (180 atoms): 2,502 to 6,397 s each on 4 vCPUs (AMD EPYC, Intel Xeon).", "r²SCAN relaxation, 127 runs (180 atoms): 124 to 801 s each on 16 vCPUs (AMD EPYC, Intel Xeon).", "HSE06 single point, 4 runs (180 atoms): 538 to 1,555 s each on 16 vCPUs (AMD EPYC, Intel Xeon)."]}